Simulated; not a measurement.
{"fragment": "RhI2", "formula": "RhI2", "face": "Rh(111)", "about": "Part of a network of reactions for the thermal atomic layer deposition of Rh on itself. The slab was cut from the crystal at rev-vdW-DF2's lattice (a = 3.811 Å), and is 6.6 Å thick, with its lowest 50% of atoms held. In rev-vdW-DF2's tests of this slab with Cl, CO and an adatom, a finer k-mesh than the energies' moved an energy of adsorption by up to 0.01 eV (0.6%), a wider cell (where the site was the same) by 0.04 eV (2.1%), and more held layers by 0.06 eV (3.0%), where the percentages are of those energies' mean size. The clean slab has no moment in rev-vdW-DF2, but r²SCAN+rVV10 has a magnetic state that is 3 meV an atom lower, which isn't used.", "method": "Plane-wave PAW DFT. rev-vdW-DF2 made the structures and vibrations, from starts that learned potentials proposed, and r²SCAN+rVV10, optB88-vdW and RPBE are single points on those structures. optB88-vdW is close kin to rev-vdW-DF2, so their agreement shows little, and RPBE has no dispersion, so it binds large fragments too weakly. A star marks what is adsorbed. Each fragment is alone in its cell on a clean face, where a film that grows is crowded and rough. Energies are electronic, with no zero-point energy unless they say so. The slab is Rh64, with its lowest 32 atoms held, in a cell of 1.01 nm² by 22.5 Å, with a dipole correction. Its k-mesh is 2×2 shifted for structures and 3×3 shifted for energies, which are extrapolated from a Gaussian smearing of 0.2 eV. Each energy had a search for lower electronic states. rev-vdW-DF2's also tested for a magnet, and the other methods have spin only where it found one. Free molecules and solids were relaxed in rev-vdW-DF2 too, in cells and meshes of their own, and each method has one cutoff for them and the slab. Atoms count as bonded within 1.22 times the sum of their covalent radii plus 0.1 Å, and hollows of different stacking aren't told apart. Wavenumbers are with the slab held still, so by the reduced mass the stretch of a bond to one of its atoms is too low, by up to about half where that atom is much the lighter.", "search": "The learned potential PET-MAD relaxed 112 starts, which were made by docking it at random sites. It then tried 64 changes to the lowest. Another learned potential relaxed 144 more starts. DFT relaxed 5 of the proposed structures.", "known_errors": ["Against 9 binding energies of H, O and small molecules on Ru, Rh and Ir, derived from measurements, the mean absolute error was 0.33 eV (29% of the mean size) in rev-vdW-DF2, 0.49 (43%) in r²SCAN+rVV10, 0.33 (29%) in optB88-vdW and 0.29 (25%) in RPBE. In rev-vdW-DF2, all of them were too strong. RPBE's error is mostly that of NH₃ and two alkanes, which it binds too weakly or not at all. In rev-vdW-DF2, 7 differences between them of over 0.2 eV (0.61 on average) were 25% off, and 100% had the right sign. So rev-vdW-DF2 missed our pass mark (0.2 eV and 25%, with differences under 50% off and 85% right in sign). Trends between faces are barely tested. No measured case had a halogen, a precursor or a large ligand, or was on Mo or a compound.", "In all 26 whole reactions that were checked against tabulated enthalpies (of metal halides, carbonyls and RuO₄), all four methods put the way from the gaseous precursor to the film too far uphill, by a mean 1.6 to 1.9 eV a molecule (47% to 57% of the mean size). Their spread doesn't show this error, and how it's shared among the steps is unknown.", "A random 75 early fragments were searched again, about three times as hard and from another seed. In rev-vdW-DF2 that found a state over 0.1 eV lower (3% of a mean formation energy) in 6 of them, by at most 0.8 eV. The larger ones among them had had about 50 to 65 starts on PET-MAD, where later ones have 112."], "formation_energy_eV": {"reaction": "Rh(solid) + 2 HI(g) → RhI2* + H2(g)", "rev-vdW-DF2": -3.29, "r²SCAN+rVV10": -3.76, "optB88-vdW": -3.29, "RPBE": -2.13, "range": "1.63 eV, 52% of their mean size (0.47 eV without RPBE)", "signs": "agree"}, "in_rev-vdW-DF2": {"bonded": "Rh to 3 Rh; I to 3 Rh (×2)", "bonds_to_the_slab_Å": {"Rh1–Rh(s)": [2.57, 2.65, 2.65], "I2–Rh(s)": [2.66, 2.81, 2.82], "I3–Rh(s)": [2.66, 2.81, 2.82]}, "own_bonds_Å": {"Rh1–I2": 2.63, "Rh1–I3": 2.63}, "bader_charge_e": -0.04, "bader_charges_e": {"Rh1": -0.02, "I2": -0.01, "I3": -0.01}, "work_function_eV": {"clean": 5.43, "with_it": 4.69}, "d_band_centre_of_the_bonded_atoms_when_clean_eV": -1.77, "largest_move_of_a_slab_atom_Å": 0.07, "wavenumbers_cm-1": "27 53 56 79 105 105 117 165 179", "poses_and_their_eV_above_it_on_the_structures_mesh": [["Rh to 3 Rh; I to 3 Rh (×2)", 0.0], ["Rh to 3 Rh; I to 3 Rh (×2)", 0.02]], "structure_Å": "Rh1 0.00 0.00 2.12; I2 -1.43 -2.20 2.27; I3 1.19 2.34 2.27; Rh(s) 1.42 0.70 -0.01; Rh(s) -1.34 0.77 0.06; Rh(s) 0.11 -1.58 -0.01; Rh(s) -1.29 -3.93 0.05; Rh(s) -2.72 -1.56 0.03; Rh(s) -0.01 3.13 0.03; Rh(s) 2.76 3.08 0.06"}, "run_times": ["a search for a fragment's poses with the learned potential PET-MAD (67 atoms): 356 s on 16 vCPUs (AMD EPYC).", "relaxations with a learned potential, and not DFT (67 atoms): 18 s on one shared H100.", "rev-vdW-DF2 relaxation of a slab, 6 runs (64 to 67 atoms): 27 to 248 s each on 16 vCPUs (AMD EPYC).", "rev-vdW-DF2 single point on a slab, with a search for lower electronic states, 3 runs (64 to 67 atoms): 21 to 353 s each on 16 vCPUs (AMD EPYC).", "r²SCAN+rVV10 single point on a slab, with a search for lower electronic states, 2 runs (64 to 67 atoms): 103 to 193 s each on 16 vCPUs (AMD EPYC).", "optB88-vdW single point on a slab, with a search for lower electronic states, 2 runs (64 to 67 atoms): 43 to 58 s each on 16 vCPUs (AMD EPYC).", "RPBE single point on a slab, with a search for lower electronic states, 2 runs (64 to 67 atoms): 26 to 51 s each on 16 vCPUs (AMD EPYC).", "rev-vdW-DF2 force constants of an adsorbate by finite differences in the DFT code (67 atoms): 323 s on 16 vCPUs (AMD EPYC)."]}